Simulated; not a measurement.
{"formula": "HfAg", "space_group": "P4/nmm", "property": "relaxed structure and ground state", "method": {"name": "vdW-DF-cx", "program": "VASP 6.6.1", "in_general": "The crystal is relaxed with density functional theory in VASP, a plane-wave PAW code, using vdW-DF-cx, a nonlocal van der Waals functional, with spin. DFT starts from a learned potential's guess (PET-MAD or PET-OMat) where that lies near the starting structure, and from the starting structure too where the guess goes far. A few collinear magnetic orders are tried wherever a moment survives, and the relaxation keeps the starting symmetry unless such an order lowers it. All this is at 0 K, for perfectly ordered crystals, without zero-point energy, spin–orbit coupling or a Hubbard U. VASP gives the energies, forces and stresses, and our own optimiser moves the atoms and the cell, with the stress corrected for the finite cutoff."}, "structure": {"origin_choice": 2, "cell": {"a": 3.397, "c": 6.529}, "sites": [["Hf", "2c", 0.25, 0.25, 0.1414], ["Ag", "2c", 0.25, 0.25, 0.6154]], "relaxed_in": "vdW-DF-cx", "starting_structure": "a calculated one from the Materials Project", "before_relaxation": {"space_group": "P4/nmm", "origin_choice": 2, "cell": {"a": 3.422, "c": 6.572}, "sites": [["Hf", "2c", 0.25, 0.25, 0.1415], ["Ag", "2c", 0.25, 0.25, 0.6159]]}}, "values": {"volume_Å3_per_atom": 18.84, "density_g_per_cm3": 12.62, "formation_energy_eV_per_atom": -0.15, "band_gap_eV": 0.0, "magnetic_order": "none"}, "notes_on_the_results": {"notes": ["Relaxed HfAg: space group P4/nmm, 4 atoms in the primitive cell, 18.84 Å³ per atom, 12.62 g/cm³", "Neighbours: Hf has 6 Ag (4 at 2.88, 1 at 3.09 and 1 at 3.43 Å) and 8 Hf (4 at 3.03 and 4 at 3.40 Å). Ag has 4 Ag at 2.84 Å and 6 Hf (4 at 2.88, 1 at 3.09 and 1 at 3.43 Å) [4 more Ag at 3.40 Å].", "Formation energy: −0.150 eV per atom, from hcp Hf (space group P6_3/mmc) and fcc Ag (space group Fm-3m).", "Magnetism: no moments. No lower state came from starting with parallel or opposed spins.", "Band gap (vdW-DF-cx): none, so it is a metal. The density of states at the Fermi level, averaged over about 0.1 eV, is 0.52 per eV per atom."]}, "run_times": {"this_calculation": ["VASP, vdW-DF-cx single point, 10 runs (light settings): from 19 s (4 atoms, 300 k-points) to 2.7 min (8 atoms, 150 k-points, spin-polarised) on 16 vCPUs, summing to 10 min.", "The learned potential PET-OMat, finite-difference Hessian to precondition DFT's relaxation, 2 runs (4 atoms): 12 to 14 s each on 4 vCPUs (AMD EPYC).", "VASP, vdW-DF-cx relaxation, 2 runs (4 atoms): 1.9 min (294 k-points, 4 steps) and 2.8 min (1,440 k-points, 3 steps) on 16 vCPUs.", "VASP, vdW-DF-cx single point with band energies (4 atoms, 576 k-points, bands at 158 k-points): 62 s on 16 vCPUs (AMD EPYC).", "Together these used 4.3 vCPU-hours."]}}